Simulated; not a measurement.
{"formula": "CsSrCrF6", "space_group": "Imma", "property": "refractive index and optical absorption", "method": {"name": "r²SCAN+U by independent particles, moved to HSE06's gap, without excitons, local fields, phonons or spin–orbit coupling", "program": "dft", "known_error": "We have no test on magnets, and in our tests on 54 other crystals with direct gaps over 1.2 eV, it missed the refractive index measured below the gap by 3% on average."}, "notes": ["In a magnet one shift for all transitions is crude, and those within an ion's own shell, which colour many such crystals, are missing.", "The onsets share the error of HSE06's gap. In our tests on 44 magnetic insulators of 3d metals, HSE06 missed the measured gap, mostly an edge of absorption, by 0.7 eV on average, and was usually too wide.", "The remaining notes are on the crystal's structure and ground state.", "In our tests on five chlorides and bromides, the gap in r²SCAN with a U was up to 1.5 eV too narrow. We have tested no fluoride, whose gap may be several eV too narrow.", "r²SCAN+U can choose the wrong magnetic order, or give one to a crystal that really has none."], "caution": "Some of these results are doubtful; see the notes after them.", "values": {"refractive_index_at_long_wavelengths": 1.48, "electronic_permittivity": 2.2, "refractive_index_at_589_nm": 1.49, "refractive_index_at_589_nm_by_polarisation": {"along a": 1.47, "along b": 1.5, "along c": 1.5}, "birefringence_at_long_wavelengths": 0.024, "birefringence_at_589_nm": 0.025, "abbe_number": 80, "onset_of_direct_absorption_at_1_per_μm_eV": 6.93, "onset_above_band_gap_eV": 1.68, "onset_of_direct_absorption_at_10_per_μm_eV": 8.12, "direct_absorption_at_589_nm_per_μm": 0, "efficiency_of_an_ideal_solar_cell_0.5_μm_thick_by_direct_absorption_percent": 0.0}, "structure": {"cell": {"a": 7.473, "b": 8.133, "c": 10.342}, "sites": [["Cs", "4e", 0, 0.25, 0.6001], ["Sr", "4a", 0, 0, 0], ["Cr", "4c", 0.25, 0.25, 0.25], ["F", "4e", 0, 0.25, 0.1983], ["F", "4e", 0, 0.25, 0.8863], ["F", "16j", 0.2234, 0.0846, 0.3782]], "relaxed_in": "r²SCAN+U (U = 1 eV on Cr)", "starting_structure": "a calculated one from the Alexandria database"}, "ground_state": {"method": "r²SCAN+U", "program": "dft", "energy_above_hull_meV_per_atom": 18, "magnetic_order": "antiferromagnetic"}, "notes_on_the_results": {"notes": ["Every transition is moved up by 1.80 eV, which makes the least direct gap 5.26 eV, as in HSE06. That is also its band gap, to within 0.02 eV.", "The transition across r²SCAN+U's least direct gap, at Γ, is forbidden or nearly so: its Kane energy 2|p|²/m is under 0.01 eV. No transition at that point up to 3.0 eV higher has a mean Kane energy of 1 eV.", "Direct absorption that is under 1 per μm, but can still matter in a thick piece, begins at the least direct gap of 5.26 eV.", "Some polarisation reaches 1 per μm at 6.92 eV, but from 7.11 to 7.42 eV none does, and only at 7.73 eV do they all. By axis, it is first reached at 6.92 eV along a, 7.73 eV along b and 7.59 eV along c. In between, the strongest absorption falls back to 0.04 per μm, at 7.16 eV.", "Up to 12 eV, the mean ε₂, smoothed by 0.1 eV, has peaks of 1.0 at 8.8 eV, 2.0 at 9.6 eV and 1.9 at 10.9 eV.", "A weaker band lies below the main absorption, and the onset at 1 per μm may be either's."]}, "run_times": {"this_property": ["HSE06 single point with band energies (18 atoms, 16 k-points, bands at 3 k-points, spin-polarised): 35 s on 16 vCPUs (Intel Xeon).", "r²SCAN+U single point with independent-particle optics (18 atoms, 5×5×5 k-mesh, 158 bands, k·p interpolation between the k-points, spin-polarised): 74 s on 16 vCPUs (Intel Xeon).", "r²SCAN+U single point with independent-particle optics (18 atoms, 5×5×5 k-mesh, 1 k-point for the optics, 51 empty bands, spin-polarised): 59 s on 16 vCPUs (Intel Xeon).", "Together these used 45 vCPU-minutes."]}}